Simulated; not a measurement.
{"formula": "Mg3HgS4", "space_group": "P-43m", "property": "point defect", "of": {"defect": "N on S's site"}, "method": {"name": "HSE06 supercell at one k-point, with the atoms held where r²SCAN left them after a search in PBEsol, and corrected for its size", "program": "VASP 6.6.1, with our DFT code for the band gap and the permittivities, and pydefect 0.10.1 for the correction"}, "notes": ["Only the nearest neighbours are listed, so longer bonds may be left out.", "The remaining notes are on the crystal's structure and ground state.", "The gap in r²SCAN is typically 20 to 30% too narrow, by our tests."], "caution": "Some of these results are doubtful; see the notes after them.", "structure": {"cell": {"a": 5.724}, "sites": [["Mg", "3c", 0, 0.5, 0.5], ["Hg", "1a", 0, 0, 0], ["S", "4e", 0.2587, 0.2587, 0.2587]], "relaxed_in": "r²SCAN", "starting_structure": "a calculated one, made by putting other elements into a structure from the Materials Project or the Crystallography Open Database and relaxing it with the learned potential PET-OMat"}, "values": {"host_band_gap_eV": 2.98, "stable_charges": [3, 1, -1], "transition_levels": [{"charges": "+3/+1", "above_valence_band_eV": 0.69, "below_conduction_band_eV": 2.29}, {"charges": "+1/-1", "above_valence_band_eV": 1.13, "below_conduction_band_eV": 1.85}]}, "ground_state": {"method": "r²SCAN", "program": "our DFT code", "energy_above_hull_meV_per_atom": 34, "magnetic_order": "none"}, "notes_on_the_results": {"notes": ["Charges from +3 to −1 were calculated, in a supercell of 48 atoms whose images lie 9.9 Å apart. There, at one mean-value k-point, away from Γ, VASP relaxed 19 defect structures with PBEsol, and then, with r²SCAN, the best at each charge that the defect held. A relaxation stops, often at its first step in the second functional, once it is predicted to gain under 4 meV more in the first or 8 meV in the second, and that gain is counted. One that runs out of steps may have up to 50 meV left. The size correction (after Kumagai and Oba) uses a static permittivity of 8.5.", "VASP then ran HSE06 on five of the defect's structures and on the perfect cell, with the atoms held. Those are the states that were stable in r²SCAN or might become so, and the hybrid hasn't tested any other charge. The valence-band top is the perfect cell's highest level, moved by r²SCAN's step from its k-point to the true top, and the gap of 3.0 eV is HSE06's by our DFT code. These values leave out spin–orbit coupling, which narrows the ground state's gap by 0.02 eV.", "As the Fermi level rises through the gap, the defect's charge goes from +3 to +1, then −1. (+3/+1) lies 0.69 eV above the valence-band top and 2.29 eV below the conduction-band bottom. It takes more than one electron at once (negative U), and there the charge +2 lies 0.19 eV higher. (+1/−1) lies 1.13 eV above the valence-band top and 1.85 eV below the conduction-band bottom. It takes more than one electron at once (negative U), and there the charge 0 lies 0.32 eV higher.", "Counting from the valence-band top, the study from r²SCAN's energies, in the same gap, has (+3/+1) at 0.60 eV; (+1/−1) at 0.96 eV.", "At a charge of −1, it has 3 Mg at 2.03 Å and 1 Hg at 2.19 Å, where S had 3 Mg at 2.45 Å and 1 Hg at 2.57 Å. At a charge of +1, it has 1 S at 1.82 Å and 3 Mg at 2.09 Å, where S had 3 Mg at 2.45 Å and 1 Hg at 2.57 Å (of which 1 Hg is now 4.23 Å away), and lies 1.1 Å off the site, and one S atom has moved 1.1 Å towards the defect's site. At a charge of +3, it has 1 S at 1.68 Å and 3 Mg at 2.08 to 2.18 Å, where S had 3 Mg at 2.45 Å and 1 Hg at 2.57 Å (of which 1 Hg is now 4.09 Å away), and lies 0.9 Å off the site, and one S atom has moved 1.8 Å towards the defect's site, and two S have formed a bond of 2.12 Å.", "HSE06 often makes so wide a gap too narrow, by a few tenths of an eV or, in the widest, by over 2 eV, so levels may lie further from one edge or both than is given, and one just inside the true gap may be missed.", "Another form of this crystal is 4 meV per atom lower, so this one may be unstable to a distortion that this supercell can't hold."], "on_the_method": {"known_error": "Only two deep acceptors' levels were checked, which were 0.06 and 0.13 eV deeper than measured."}}, "run_times": {"this_property": ["Our DFT code, r²SCAN single point (8 atoms, 54 k-points): 3 s on 4 vCPUs (AMD EPYC 9R45).", "Our DFT code, HSE06 single point with band energies (8 atoms, 54 k-points, bands at 2 k-points): 20 s on 16 vCPUs (AMD EPYC).", "Our DFT code, r²SCAN single point with band energies (8 atoms, 5×5×5 k-mesh, bands at 4 k-points): 5 s on 4 vCPUs (Intel Xeon 6975P-C).", "Our DFT code, r²SCAN DFPT Γ-point phonons, permittivity and Born charges with their ground state (8 atoms, 5×5×5 k-mesh, further k-points of its own for the field's response): 23 s on 16 vCPUs (AMD EPYC).", "pydefect, finite-size charge corrections, 24 runs: 2 to 3 s each on 4 vCPUs, summing to 53 s.", "Its runs, timed or not, include those on the perfect crystal, and the semilocal search for the defect's structures."]}}